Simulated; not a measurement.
{"formula": "CrCoIr6", "space_group": "P4/mmm", "property": "optical response and colour of a metal", "method": {"name": "r²SCAN", "program": "dft", "known_error": "In our tests on 21 metals, its reflectance near 633 nm missed the measured one by 4 percentage points in the median, but by 19 to 28 in copper, TiN and AuAl₂, and in an earlier test by 38 in VN."}, "notes": ["The spectrum is that of independent particles, without local fields or spin–orbit coupling. The free electrons' damping isn't calculated, but taken as 0.1 eV. The transitions between bands are smeared by 0.1 eV, and their lifetimes, which would smooth peaks and dips, are left out.", "A reflectance is a flat surface's at normal incidence, and the colour is that of its mirror reflection in daylight. They and ε are means over polarisations. The film is free-standing and has that mean ε, and the sunlight is AM1.5G. The sphere is far smaller than the wavelength, and a value for a range is a mean over photon energy.", "These are the figures of the magnetic order that is given, and can change much with that order. The plasma energy and colour can be far off if the moments are false.", "The lowest plasmon is taken as the first energy at which ε₁ rises through zero with an ε₂ under 2, or under 5 if that zero is sharp.", "The remaining notes are on the crystal's structure and ground state.", "r²SCAN puts the magnetic metals Cr, Fe and Co too low in energy beside many of their compounds, so one that has been made can seem unstable, most of all where that element is among its competing phases.", "r²SCAN can give a metal moments that are too large, or that the real one lacks, and can choose the wrong order."], "values": {"unscreened_plasma_energy_of_free_electrons_eV": 6.62, "least_unscreened_plasma_energy_over_polarisations_eV": 6.44, "polarisation_of_plasmon_and_onset": "none, as they are those of the mean ε", "lowest_plasmon_eV": null, "interband_onset_eV": null, "reflectance_percent": {"450 nm": 71, "550 nm": 68, "633 nm": 68, "650 nm": 69}, "permittivity_at_633_nm": {"ε1": -10, "ε2": 39}, "interband_ε2": {"0.5 eV": 109, "0.75 eV": 81, "1 eV": 56, "1.25 eV": 48, "1.5 eV": 42, "2 eV": 38, "3 eV": 22, "5 eV": 7.7}, "plasmonic_quality_−ε1/ε2_at_633_nm": 0.26, "colour_CIELAB": {"L*": 86, "a*": 1, "b*": -2, "C*": 2}, "sunlight_absorbed_by_an_opaque_piece_percent": 27, "daylight_through_a_10_nm_film_percent": 10, "width_of_hyperbolic_range_eV": 0.0, "absorption_of_a_small_sphere_in_water_um2_per_um3": {"400 to 700 nm": 7.5, "700 to 1350 nm": 2.7}, "mean_interband_ε2_from_800_to_2500_nm": 64}, "structure": {"cell": {"a": 5.374, "c": 3.79}, "sites": [["Cr", "1a", 0, 0, 0], ["Co", "1c", 0.5, 0.5, 0], ["Ir", "2f", 0, 0.5, 0], ["Ir", "4k", 0.2509, 0.2509, 0.5]], "relaxed_in": "r²SCAN", "starting_structure": "a calculated one from the Alexandria database"}, "ground_state": {"method": "r²SCAN", "program": "dft", "energy_above_hull_meV_per_atom": 33, "magnetic_order": "ferrimagnetic"}, "notes_on_the_results": {"notes": ["The free electrons' plasma energy is 6.62 eV (6.7 across c and 6.4 along c). The mean ε₁ first rises through zero at 8.30 eV, but with an ε₂ of 3.3 that is too damped to count as a plasmon. With such a loss a zero counts only if its width is under a fifth of its energy, and this one's width is 3.07 eV. The mean ε has no plasmon up to 24 eV.", "The mean ε₂ of the transitions between bands is already over 1 at 0.3 eV, the lowest energy that is looked at, so no onset is given.", "The absorption of a small sphere of it in water has no strong, clear peak between 0.5 and 5 eV, but rises to 53 μm² per μm³ by 5 eV. The sphere's plasmon needs ε₁ near −3.5 and a small ε₂."]}, "run_times": {"this_property": ["r²SCAN single point with independent-particle optics (8 atoms, 784 k-points, 392-point k-mesh for the optics, 146 bands, k·p interpolation between the k-points, spin-polarised): 3.4 min on 4 vCPUs (AMD EPYC)."]}}